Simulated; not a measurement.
{"formula": "Ba2UNpS6", "space_group": "P2_1/c", "property": "Mössbauer parameters", "of": {"nucleus": "237Np"}, "method": {"name": "r²SCAN+rVV10", "program": "dft", "known_error": "In our tests its isomer shifts missed 6 measured ones by 6 mm/s on average, of a range of 92."}, "notes": ["The parameters are for atoms at rest. They are calculated with harder PAW data than usual. Velocities are for the γ ray of 59.54 keV. The coupling is eQVzz, for the ground level's tabulated quadrupole moment Q of +3886 mb (Stone, IAEA, INDC(NDS)-0833, 2021).", "The isomer shift is against NpAl₂, from the density at the nucleus by a straight line that is fitted to the measured shifts of 6 sites. So few sites, of which only one is in a metal, make the known error itself unsure. The one of Np(VI) was missed by 16 mm/s when it was left out of the fit. We haven't compared this nucleus's calculated couplings with measured ones.", "Spin–orbit coupling is left out, which can move the gradients at and beside U and Np. In our tests it moved some heavy elements' by next to nothing, and Bi's in Bi₂Se₃ by over half.", "The gradients are those of the magnetic state, whose order, uneven filling of the orbitals or slight distortion can give a site a gradient or an asymmetry that the structure's symmetry forbids.", "The remaining notes are on the crystal's structure and ground state.", "A partly filled 5f shell has several states in r²SCAN, and a calculation can end in one that is up to 0.1 eV per atom above the lowest, with another gap and another ranking of the magnetic orders.", "The ground state's moments on uranium and neptunium are the spins alone, without the orbital moments that spin–orbit coupling brings. The real moments on uranium and neptunium, and their order, may be quite different, or they may vanish.", "r²SCAN puts the filled 5f levels of uranium and neptunium too high and the empty ones too low, so the real gap may be much wider than r²SCAN's.", "The ground state's two gaps alone don't show whether spin–orbit coupling has inverted the bands.", "With spin–orbit coupling a gap in r²SCAN+rVV10 is usually too narrow, unless the bands are inverted, so it needn't be nearer the real one than the gap without.", "r²SCAN+rVV10 can choose the wrong magnetic order, or give one to a crystal that really has none."], "values": {"sites": {"Np": {"isomer_shift_mm_per_s": 14, "quadrupole_coupling_mm_per_s": null}}}, "structure": {"cell": {"a": 7.192, "b": 7.489, "c": 12.602, "beta": 124.76}, "sites": [["Ba", "4e", 0.2337, 0.0639, 0.7507], ["U", "2a", 0, 0, 0], ["Np", "2d", 0.5, 0, 0.5], ["S", "4e", 0.1457, 0.2071, 0.4525], ["S", "4e", 0.2502, 0.6953, 0.455], ["S", "4e", 0.3333, 0.0217, 0.2442]], "relaxed_in": "r²SCAN+rVV10", "starting_structure": "a calculated one from the Alexandria database"}, "ground_state": {"method": "r²SCAN+rVV10", "program": "dft", "energy_above_hull_meV_per_atom": 0, "magnetic_order": "ferromagnetic"}, "notes_on_the_results": {"notes": ["At Np the calculation gives a quadrupole coupling eQVzz of −9.40 mm/s, from Vzz = −4.81 at 47° to its shortest bond (to S) and η = 0.92, with Vzz in 10²¹ V/m².", "No quadrupole coupling is given as a value, since the f shell may be partly filled, and this calculation can't be relied on for which of its orbitals are filled.", "No hyperfine field is given, since at Np it usually comes mostly from the 5f electrons' orbital moment, which needs spin–orbit coupling."]}, "run_times": {"this_property": ["r²SCAN+rVV10 single point with electric field gradients, with its SCF unconverged (20 atoms, 72 k-points, spin-polarised, 800 eV cutoff): 16 min on 16 vCPUs (AMD EPYC).", "r²SCAN+rVV10 single point with electric field gradients (20 atoms, 72 k-points, spin-polarised, 800 eV cutoff): 12 min on 16 vCPUs (AMD EPYC).", "Together these used 7.5 vCPU-hours."]}}